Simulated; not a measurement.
{"formula": "AgSc(SeO4)2", "space_group": "C2/m", "property": "large polarons", "method": {"name": "r²SCAN, by Fröhlich's model and Feynman's solution of it, from the band masses, the Born charges and the vibrations at Γ", "program": "dft", "known_error": "In our tests on six simple semiconductors and halides, the electrons' coupling lay within 20% of the value that follows from measurements in five (listed by Devreese, arXiv:cond-mat/0004497) and was half of it in CuCl (whose measured phonon we took from memory), and holes, edges of d or f bands and compounds of Pb, Bi or Po weren't tested."}, "notes": ["Spin–orbit coupling is left out. Where an edge is made of the levels of Se, other than s levels, it can change that carrier's mass severalfold, and the other values change with the mass.", "Masses are in electron masses, at the polar phonons' energy from each band edge, and α is the Fröhlich coupling. The model leaves out short-range forces, which can trap a carrier whatever its α.", "Here k is in the reciprocal vectors of the cell that is given.", "The remaining notes are on the crystal's structure and ground state.", "r²SCAN puts Cu's and Ag's filled d levels too high, so such a compound's gap is typically 0.8 to 1.5 eV too narrow, and can close."], "caution": "Some of these results are doubtful; see the notes after them.", "values": {"electron_frohlich_coupling": 2.78, "electron_polaron_binding_meV": 136, "electron_polaron_mass_m_e": 0.98, "hole_frohlich_coupling": 7.35, "hole_polaron_binding_meV": null, "hole_polaron_mass_m_e": null, "mean_longitudinal_polar_phonon_meV": 47}, "structure": {"cell": {"a": 8.59, "b": 5.611, "c": 7.308, "beta": 91.4}, "sites": [["Ag", "2a", 0, 0, 0], ["Sc", "2c", 0, 0, 0.5], ["Se", "4i", 0.3531, 0, 0.2694], ["O", "4i", 0.233, 0, 0.4414], ["O", "4i", 0.2693, 0, 0.0695], ["O", "8j", 0.0337, 0.2614, 0.7061]], "relaxed_in": "r²SCAN", "starting_structure": "a calculated one, made by putting other elements into a structure from the Materials Project or the Crystallography Open Database and relaxing it with the learned potential PET-OMat"}, "ground_state": {"method": "r²SCAN", "program": "dft", "energy_above_hull_meV_per_atom": 12, "magnetic_order": "none"}, "notes_on_the_results": {"notes": ["ε∞ is 3.23 and ε₀ is 9.57, and 1/ε∞ − 1/ε₀, as a mean over directions, is 0.201. The longitudinal polar modes that screen most lie between 12 and 118 meV. One mean stands for them only roughly.", "Electrons, at Γ: the conductivity mass is 0.54, and α uses ⟨√m⟩² = 0.55. Summed over the polar modes, α is 2.78, and with a mean phonon of 47 meV the length √(ħ/2mω) is 12.2 Å. The polaron is bound by 136 meV, and its mass is 0.98. Another valley at a point near k = (1, 0, −0.5), 0.09 eV further from the gap, is left out.", "Holes, at the zone-boundary point k = (0.5, 0.5, −0.5): the conductivity mass is 3.5, and α uses ⟨√m⟩² = 3.7. Summed over the polar modes, α is 7.35, and with a mean phonon of 47 meV the length √(ħ/2mω) is 4.7 Å. The polaron is bound by 405 meV, and its mass is 97. The polaron's binding and mass count as no value, since so strongly coupled a carrier may well trap itself and hop, which a large polaron's model doesn't describe."]}, "run_times": {"this_property": ["r²SCAN DFPT Γ-point phonons, permittivity and Born charges with their ground state (12 atoms, 96 k-points, further k-points of its own for the field's response): 31 s on 16 vCPUs (AMD EPYC).", "r²SCAN single point with band energies, 2 runs (12 atoms, 48 k-points): 9 s (bands at 105 k-points) and 17 s (bands at 189 k-points) on 16 vCPUs (Intel Xeon).", "r²SCAN single point with band energies, 3 runs (12 atoms, 48 k-points): from 6 s (bands at 10 k-points) to 8 s (bands at 15 k-points) on 4 vCPUs, summing to 21 s.", "Together these used 17 vCPU-minutes."]}}